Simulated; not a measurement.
{"formula": "ScAu5", "space_group": "P-62m", "property": "electric field gradients and quadrupole couplings", "method": {"name": "r²SCAN", "program": "dft", "known_error": "These runs use's own PAW data, which differ from the ground state's."}, "notes": ["The gradients are for atoms at rest. Vzz is the tensor's principal value of largest size. A coupling is the size of eQVzz/h, for the isotope's tabulated quadrupole moment Q (Stone, IAEA, INDC(NDS)-0833, 2021). A site's number counts its element's sites in the structure's order.", "Spin–orbit coupling is left out, which can move the gradients at and beside Au. In our tests it moved some heavy elements' by next to nothing, and Bi's in Bi₂Se₃ by over half."], "caution": "Some of these results are doubtful; see the notes after them.", "values": {"sites": {"Sc": {"Vzz_1e21_V_per_m2": null}, "Au1": {"Vzz_1e21_V_per_m2": -6.45, "asymmetry": 0.0, "Vzz_axis": "along c", "isotope": "197Au", "quadrupole_coupling_size_MHz": 85.3, "highest_NQR_line_MHz": 42.7}, "Au2": {"Vzz_1e21_V_per_m2": 10.1, "asymmetry": 0.24, "Vzz_axis": "along c", "isotope": "197Au", "quadrupole_coupling_size_MHz": 134, "highest_NQR_line_MHz": 67.6}}}, "structure": {"cell": {"a": 5.037, "c": 4.881}, "sites": [["Sc", "1a", 0, 0, 0], ["Au", "2c", "1/3", "2/3", 0], ["Au", "3g", 0.3273, 0, 0.5]], "relaxed_in": "r²SCAN", "starting_structure": "a calculated one from the Alexandria database"}, "ground_state": {"method": "r²SCAN", "program": "dft", "energy_above_hull_meV_per_atom": 71, "magnetic_order": "none"}, "notes_on_the_results": {"notes": ["In 10²¹ V/m², Vzz comes out as +0.08 (asymmetry 0.00) at Sc. That isn't given as a value, since it changes much with the k-points.", "By Löwdin's projections in the DFT code, Au1's d orbitals hold 9.70 electrons, and dxy + dx²−y² − (dxz + dyz)/2 − dz² is −0.04, with z along the axis of Vzz; Au2's d orbitals hold 9.72 electrons, and dxy + dx²−y² − (dxz + dyz)/2 − dz² is +0.03, with z along the axis of Vzz. These counts move charge from anions to cations, so they compare only between sites with like neighbours, and to about 0.03 electron. A positive imbalance makes Vzz more positive, but uneven p orbitals, which aren't counted, often outweigh it.", "The gradient at Au1 and Au2 is less sure than the known error says. Those of linear gold(I) were 11 to 38% too small, and those of square-planar gold(III) up to 1.9 mm/s off, most of all where the measured one is near zero.", "The remaining notes are on the crystal's structure and ground state.", "Another structure of this formula, one from Alexandria in space group C2/m, lies 7 meV per atom below the crystal."]}, "run_times": {"this_property": ["r²SCAN single point with electric field gradients (6 atoms, 4,352 k-points): 1.9 min on 4 vCPUs (Intel Xeon).", "r²SCAN single point with electric field gradients on a coarser k-mesh as a check (6 atoms, 13×13×13 k-mesh): 23 s on 4 vCPUs (Intel Xeon).", "r²SCAN single point (6 atoms, 10×10×10 k-mesh): 28 s on 4 vCPUs (Intel Xeon).", "Together these used 11 vCPU-minutes."]}}